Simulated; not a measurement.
{"formula": "HgNpGe2O8", "space_group": "C2/m", "property": "refractive index and optical absorption", "method": {"name": "r²SCAN by independent particles, moved to HSE06's gap, without excitons, local fields, phonons or spin–orbit coupling", "program": "dft", "known_error": "We have no test on magnets, and in our tests on 54 other crystals with direct gaps over 1.2 eV, it missed the refractive index measured below the gap by 3% on average."}, "notes": ["Spin–orbit coupling, which is left out, splits a partly filled f shell, and may change the gap and this spectrum markedly.", "The onsets share the error of HSE06's gap. We have no test on such magnets, and in our tests on four magnetic dioxides of actinides HSE06 missed the measured gap by 0.3 eV on average.", "The remaining notes are on the crystal's structure and ground state.", "A partly filled 5f shell has several states in r²SCAN, and a calculation can end in one that is up to 0.1 eV per atom above the lowest, with another gap and another ranking of the magnetic orders.", "The ground state's moments on neptunium are the spins alone, without the orbital moments that spin–orbit coupling brings. The real moments on neptunium, and their order, may be quite different, or they may vanish.", "r²SCAN puts the filled 5f levels of neptunium too high and the empty ones too low, so the real gap may be much wider than r²SCAN's, as it was by 1.5 to 2 eV in our tests of three dioxides.", "With spin–orbit coupling a gap in r²SCAN is usually too narrow, so it needn't be nearer the real one than the gap without.", "r²SCAN can choose the wrong magnetic order, or give one to a crystal that really has none."], "values": {"refractive_index_at_long_wavelengths": 1.93, "electronic_permittivity": 3.72, "refractive_index_at_589_nm": 2.0, "refractive_index_at_589_nm_by_polarisation": {"along b": 1.97, "at 8° from c": 1.98, "nearly perpendicular to the bc plane": 2.05}, "birefringence_at_long_wavelengths": 0.087, "birefringence_at_589_nm": 0.086, "abbe_number": 16, "onset_of_direct_absorption_at_1_per_μm_eV": 3.16, "onset_above_band_gap_eV": 0.17, "onset_of_direct_absorption_at_10_per_μm_eV": 3.95, "direct_absorption_at_589_nm_per_μm": 0, "efficiency_of_an_ideal_solar_cell_0.5_μm_thick_by_direct_absorption_percent": 3.1}, "structure": {"cell": {"a": 8.972, "b": 5.765, "c": 7.879, "beta": 100.2}, "sites": [["Hg", "2a", 0, 0, 0], ["Np", "2c", 0, 0, 0.5], ["Ge", "4i", 0.3219, 0, 0.277], ["O", "4i", 0.2106, 0, 0.4412], ["O", "4i", 0.2245, 0, 0.0688], ["O", "8j", 0.0598, 0.2541, 0.6871]], "relaxed_in": "r²SCAN", "starting_structure": "a calculated one from the Alexandria database"}, "ground_state": {"method": "r²SCAN", "program": "dft", "energy_above_hull_meV_per_atom": 99, "magnetic_order": "antiferromagnetic"}, "notes_on_the_results": {"notes": ["Every transition is moved up by 1.21 eV, which makes the least direct gap 3.00 eV, as in HSE06. That is also its band gap, to within 0.02 eV.", "The transition across r²SCAN's least direct gap is weak: its Kane energy 2|p|²/m is 0.01 eV, as a mean over polarisations. No transition at that point up to 3.0 eV higher has a mean Kane energy of 1 eV.", "Some polarisation reaches 1 per μm at 3.14 eV, and at 3.42 eV all of them do, a spread of 0.28 eV. The first polarisation lies at 40° from c and the last at 13° from a, 73° apart.", "Up to 10 eV, the mean ε₂, smoothed by 0.1 eV, has 5 peaks, of which the lowest in energy and the most prominent are 2.8 at 4.7 eV, 2.7 at 6.1 eV, 2.7 at 6.8 eV and 2.9 at 7.7 eV.", "Sunlight (AM1.5G) offers 1.9 mA/cm² above the band gap of 2.99 eV, of which a film 500 nm thick on a mirror, with no reflection at its front, absorbs 1.3. With only the radiative loss of a perfect absorber with that gap, a film's efficiency would be 3.1%.", "In a magnet one shift for all transitions is crude, and those within an ion's own shell, which colour many such crystals, are missing. With Np, spin–orbit coupling could lower the edge by anything from almost nothing to about 1.2 eV, and no value from this spectrum is corrected for that. If p, d or f levels of Hg and Np form a band edge, spin–orbit coupling mixes them, which can brighten a weak or forbidden transition, though not one that parity forbids, and can shrink the spread between polarisations. r²SCAN misplaces the f levels of Np, so the transitions from or to them are unreliable."]}, "run_times": {"this_property": ["HSE06 single point with band energies, 2 runs (24 atoms, 24 k-points, bands at 5 k-points, spin-polarised): 15 min each on 16 vCPUs (Intel Xeon).", "PBEsol+U single point, 2 runs (24 atoms, 12 k-points, spin-polarised): 30 to 37 s each on 4 vCPUs (Intel Xeon).", "PBEsol+U search for the lowest filling of the orbitals (24 atoms, 12 k-points, spin-polarised, light settings): 36 s on 4 vCPUs (Intel Xeon).", "r²SCAN single point with independent-particle optics, 2 runs (24 atoms, 120 k-points, spin-polarised): 56 s (1 k-point for the optics, 61 empty bands) and 68 min (106 empty bands, k·p interpolation between the k-points) on 16 vCPUs.", "Together these used 26 vCPU-hours."]}}